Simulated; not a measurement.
{"material": "amorphous Zr₆₈Nb₂₂B₁₀", "nominal_atomic_percent": {"B": 10.0, "Nb": 22.0, "Zr": 68.0}, "how_its_cells_were_made": "The learned potential PET-MAD-S 1.6 cooled 6 melts of about 100 atoms (starting temperature 3800 to 4500 K) at 100 to 120 K/ps, with its pressure corrected to DFT's, to 45% of their starting temperature, and then to 300 K in a few ps. VASP, in r²SCAN at one k-point, without spin, then relaxed each glass's atoms and volume at 0 K. So fast a quench leaves more disorder than a real glass has, and the composition may really crystallise or unmix.", "cell": "Number 5 of 6. One cell's values scatter about the glass's.", "atoms_in_the_cell": {"B": 10, "Nb": 22, "Zr": 68}, "structure": {"method": "A learned potential's quench, relaxed in r²SCAN by VASP.", "cubic_cell_side_angstrom": 12.689, "positions_angstrom": {"B": [[8.27, 11.78, 4.47], [1.78, 10.67, 6.89], [9.7, 4.04, 5.35], [3.47, 10.06, 0.22], [10.56, 7.33, 4.3], [6.59, 4.62, 8.81], [12.37, 11.63, 3.5], [9.18, 2.33, 5.27], [4.45, 6.22, 4.38], [3.35, 1.83, 4.56]], "Nb": [[8.62, 11.13, 6.87], [8.51, 12.58, 0.33], [2.14, 6.29, 3.68], [7.27, 6.25, 1.37], [5.91, 3.43, 1.41], [4.67, 6.31, 1.99], [3.2, 12.34, 12.17], [9.34, 8.16, 2.39], [5.41, 1.13, 3.8], [4.98, 0.24, 10.49], [8.59, 3.32, 9.89], [5.6, 0.77, 1.11], [8.0, 3.62, 7.04], [10.64, 3.05, 3.49], [10.44, 4.5, 7.79], [0.38, 9.76, 8.51], [2.84, 11.33, 8.98], [0.8, 4.21, 8.18], [7.02, 1.95, 11.81], [7.25, 0.82, 5.63], [5.29, 8.81, 1.36], [1.57, 4.49, 10.8]], "Zr": [[4.07, 3.98, 3.71], [11.89, 4.01, 0.64], [10.37, 0.16, 4.78], [9.71, 6.57, 12.47], [1.08, 8.25, 5.97], [10.47, 8.51, 7.09], [3.68, 12.64, 6.3], [2.29, 4.8, 1.05], [12.2, 6.66, 8.5], [0.97, 0.8, 4.36], [9.22, 1.21, 7.7], [2.07, 2.95, 6.23], [5.86, 5.62, 6.52], [5.47, 7.01, 9.14], [1.96, 10.75, 4.45], [2.36, 7.43, 9.14], [6.42, 4.81, 11.29], [6.66, 7.28, 3.93], [10.77, 8.71, 10.32], [5.99, 10.79, 5.04], [10.88, 11.59, 8.74], [8.77, 9.73, 12.56], [10.32, 1.66, 11.74], [3.96, 8.53, 4.19], [7.3, 3.82, 4.19], [2.9, 1.51, 2.01], [8.83, 6.3, 5.79], [3.95, 2.8, 11.92], [7.18, 11.01, 2.4], [6.05, 2.16, 8.97], [1.42, 9.61, 11.42], [9.1, 9.47, 4.66], [3.84, 4.56, 8.94], [2.23, 8.36, 1.56], [0.95, 1.9, 12.29], [11.92, 2.06, 9.41], [12.3, 6.35, 2.36], [5.98, 11.63, 8.07], [6.76, 7.78, 11.71], [5.04, 2.71, 6.28], [3.88, 9.39, 7.14], [11.62, 2.46, 6.18], [11.21, 11.51, 11.94], [9.56, 5.44, 2.98], [11.07, 4.71, 10.53], [0.83, 3.63, 3.36], [2.84, 5.96, 6.37], [11.74, 8.8, 0.57], [8.52, 6.3, 9.02], [11.95, 5.53, 5.39], [8.39, 1.33, 2.75], [2.7, 1.76, 9.19], [8.82, 3.69, 0.57], [12.03, 10.82, 5.93], [10.26, 11.13, 2.24], [12.17, 9.08, 3.56], [0.98, 11.42, 1.38], [0.74, 0.23, 7.43], [7.7, 9.46, 9.5], [4.03, 11.28, 2.29], [0.78, 12.31, 10.44], [0.41, 6.77, 11.67], [11.63, 1.01, 1.91], [4.32, 9.47, 10.57], [7.06, 8.61, 6.84], [3.75, 6.62, 11.75], [8.27, 12.4, 10.23], [5.99, 11.05, 12.24]]}}, "density": {"method": "The volume that VASP's r²SCAN gave after the learned potential's quench.", "known_error": "Against 31 measured amorphous metals it was 3% high on average, and its root-mean-square error in a change was 9%.", "g_per_cm3": 6.79}, "resistivity": {"method": "Calculated by the Kubo–Greenwood formula, in r²SCAN without spin, by our plane-wave PAW DFT code, at 500 eV on a shifted 3×3×3 mesh. The formula's delta function is broadened to a half-width of 0.1 eV at 1/e of its height. The conductivity is averaged over the axes. The structure is VASP's relaxed one, with no thermal motion, so the temperature enters only by the Fermi function. Spin–orbit coupling, localisation beyond the cell, and a real sample's impurities, voids and surfaces are left out.", "known_error": "It narrowly missed our bar on 93 measured amorphous metals with under 40% of Mn, Fe and Co. It was about 10% low on average, and the root-mean-square error of the logarithm was 26% (32% among films), against 53% for one constant. By a split made afterwards, the 71 that are based on transition metals give 21% against 28%, with 83% of clearly different pairs in the right order, where our bar is 85%. All ten that measure over 300 µΩ cm came out at 0.4 to 0.7 of that. Only one of the 93 held nitrogen, and none was a boride or phosphide of an early transition metal.", "at_300_k_microohm_cm": 140.0, "at_other_broadenings_microohm_cm": {"0.05 eV": 144.0, "0.2 eV": 137.0, "0.4 eV": 134.0}, "notes_on_the_results": {"cautions": ["Among the checked alloys that were calculated at 100 to 200 µΩ cm, one constant did as well as this method (22%), so a small difference from another such alloy may not be real."]}}, "density_of_states": {"method": "Our sums over the same levels, in r²SCAN without spin, by our plane-wave PAW DFT code, each broadened by exp(−x²/s²) with s = 0.15 eV, and counting both spins.", "known_error": "It wasn't checked against measurements. A measured Sommerfeld coefficient is larger than the bare one, by the electrons' coupling to vibrations and spins.", "at_the_fermi_level_per_ev_and_atom": 1.0}, "run_times": ["r²SCAN ground state and Kubo–Greenwood sums in our DFT code (100 atoms): 349 s on 16 vCPUs (AMD EPYC)."]}